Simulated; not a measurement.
{"formula": "MnTeO3", "space_group": "Pnma", "property": "lattice thermal conductivity", "of": {"temperature_K": 600}, "method": {"name": "the phonons' Boltzmann equation with three-phonon, four-phonon and isotope scattering but none by spins, and wave-like tunnelling between branches, on forces from r²SCAN+U", "program": "The DFT code, phono3py 4.13 and FourPhonon 1.3, with our own scripts for the force constants", "known_error": "In our tests near 300 K, some in PBEsol, crystals that were too anharmonic for this method or had imaginary modes came out at 0.3 to 4 times the measured value."}, "notes": ["The crystal is taken as perfectly ordered, and any mixing of its elements on one kind of site, as in a solid solution, would usually lower the conductivity, and greatly if their masses differ widely.", "The forces are those of the antiferromagnetic state that was calculated, at 0 K. Heat that the spins carry is left out, and so is their scattering of phonons. That scattering would lower the lattice's part, above all where the spins are disordered. In our test at 300 K, MnF₂, MnO and MnTe, and NiO and Fe₂O₃ with a U, came out at 0.7 to 1.4 times their measured conductivities, but Cr₂O₃ at 3.4 times.", "Wavevectors q are in the reciprocal axes of the conventional cell.", "The values leave out spin–orbit coupling.", "The remaining notes are on the crystal's structure and ground state.", "In our tests on oxides of divalent Mn or Ni, the gap in r²SCAN with a U was mostly too narrow, by up to 1.8 eV.", "r²SCAN+U can choose the wrong magnetic order, or give one to a crystal that really has none."], "caution": "Some of these results are doubtful; see the notes after them.", "values": {"conductivity_W_per_m_K": null}, "structure": {"cell": {"a": 6.166, "b": 7.805, "c": 5.461}, "sites": [["Mn", "4a", 0, 0, 0], ["Te", "4c", 0.0051, 0.25, 0.4862], ["O", "4c", 0.4387, 0.25, 0.6748], ["O", "8d", 0.1793, 0.5711, 0.634]], "relaxed_in": "r²SCAN+U (U = 1.7 eV on Mn)", "starting_structure": "a calculated one from the Materials Cloud three-dimensional crystals database, as copied in the data set Massive Atomic Diversity"}, "ground_state": {"method": "r²SCAN+U", "program": "dft", "energy_above_hull_meV_per_atom": 38, "magnetic_order": "antiferromagnetic"}, "notes_on_the_results": {"notes": ["The conductivity isn't settled, since at 600 K the calculated widths of its phonons are on average 9.6% of their frequencies, and we trust this perturbation theory only up to 8%. The fitted force constants give no imaginary phonon.", "The solution itself came to 1.46 W/(m K), as a mean over directions. That and the figures below may be far off, and count as no values. In our tests, crystals that were too anharmonic mostly came out at 0.4 to 0.9 times their measured conductivities, but CuI at 4 times. The force constants were fitted to the forces in 70 randomly displaced supercells, with Born charges found by perturbation theory with PBEsol+U, on the crystal as relaxed in that, with a U of 3.9 eV on Mn.", "By direction, the solution came to 1.35 W/(m K) along a, 1.75 along b and 1.29 along c.", "The heat capacity is 2.97 MJ/(m³ K). In displacements as large as classical thermal motion's, the cubic forces are 23% of the harmonic ones. The strongest bonds set that figure, which says little of a loosely held atom. Over all the modes, most of which carry little heat, the phonons' widths are on average 9.6% of their frequencies. Four-phonon collisions make 14% of the scattering of those that carry the heat.", "Half of the heat is carried by phonons below 55 cm⁻¹, and nine tenths below 279, in a spectrum that reaches 723 and whose widest gap runs from 434 to 581. Half is carried by free paths of over 5.6 nm, in modes that hold 0.86% of the heat capacity. Half is carried by phonons that are faster than 2.4 km/s, and half by those that live longer than 1.9 ps. These medians follow whichever modes still carry the heat, so more scattering can raise them.", "By frequency, in steps of 50 cm⁻¹ from zero, the shares of the heat are 46, 24, 10, 4, 4, 2, 3 and 2%, with 5% above 400. By branch, counted from the lowest at each wavevector, the first 6 carry 23, 24, 17, 2, 2 and 2%, and the other 54 together 30%.", "These are the 8 modes with the largest shares of the heat on this mesh of 315 wavevectors, each with its number of equivalent wavevectors, its frequency, speed and lifetime, and their joint share: branch 3 at q = (1/7, 0, 0), ×2, 39 cm⁻¹, 4.9 km/s, 7.5 ps, 3.7%; branch 1 at q = (0, 1/5, 0), ×2, 24 cm⁻¹, 2.8 km/s, 19 ps, 3.4%; branch 2 at q = (1/7, 0, 0), ×2, 21 cm⁻¹, 2.6 km/s, 22 ps, 3.2%; branch 3 at q = (1/7, 1/5, 0), ×4, 52 cm⁻¹, 3.8 km/s, 4.1 ps, 2.2%; branch 2 at q = (1/7, 0, 1/9), ×4, 30 cm⁻¹, 2.9 km/s, 7.4 ps, 2.2%; branch 2 at q = (0, 0, 1/9), ×2, 22 cm⁻¹, 3.2 km/s, 11 ps, 2.1%; branch 3 at q = (0, 1/5, 0), ×2, 37 cm⁻¹, 4.0 km/s, 5.4 ps, 2.0%; branch 2 at q = (1/7, 1/5, 1/9), ×8, 39 cm⁻¹, 2.8 km/s, 3.8 ps, 1.9%. The modes nearest Γ also stand for the longer waves that the mesh misses, so their shares, and those of the lowest frequencies, depend on the mesh.", "It would be 11% higher without four-phonon scattering, the same with one isotope of each element, and the same by relaxation times. Tunnelling between modes gives 40% of it, or 0.58 W/(m K), which is left out of the shares of the heat above. Our own correction for the longest sound waves, which phono3py's mesh samples poorly, gives 9% of the conductivity. In grains of 100 nm, whose walls scatter every phonon, it is 1.36 W/(m K), or 93% as much. Of the heat in those grains, tunnelling aside, half is carried below 60 cm⁻¹ and nine tenths below 312, and the lowest three branches carry 60%. With the bulk crystal's tunnelling, the conductivity within such a grain is 1.22 W/(m K) along a, 1.64 along b and 1.22 along c. Tunnelling isn't calculated again for the mean values without four-phonon scattering, with one isotope of each element and in grains, but is held at 0.58 W/(m K).", "By the fitted force constants, the lowest optical mode at Γ is 75 cm⁻¹, moving the atoms mostly along a, with 49% of its kinetic energy on Te, 40% on Mn and 11% on O; and the lowest mode of the waves that double the cell, at q = (1/2, 0, 1/2), is 55 cm⁻¹, with 54% of its kinetic energy on Te and 36% on Mn.", "At 600 K its phonons are strongly damped. Heat then also shifts their frequencies, which is left out, and can change the value by a third or more.", "A separate calculation of its harmonic spectrum, by frozen waves, found no imaginary mode at its own wavevectors.", "The remaining notes are on the crystal's structure and ground state.", "Learned potentials relaxed some other structures of this formula and put them higher, and DFT didn't calculate them, so one may still be lower."]}, "run_times": {"this_property": ["Drawing of randomly displaced supercells: 2 s on 4 vCPUs (AMD EPYC).", "r²SCAN+U single point, 74 runs (spin-polarised): from 29 s (60 atoms, 2×2×2 k-mesh) to 4.0 min (100 atoms, 6 k-points) on 4 vCPUs, summing to 2.0 h.", "PBEsol+U single point, 2 runs (20 atoms, spin-polarised): 7 s (36 k-points) and 32 s (160 k-points) on 4 vCPUs.", "PBEsol+U relaxation (20 atoms, 36 k-points, spin-polarised, 9 steps): 46 s on 4 vCPUs (Intel Xeon Platinum 8259CL).", "PBEsol+U single point with band energies (20 atoms, 160 k-points, bands at 96 k-points, spin-polarised): 4 s on one H100 GPU.", "PBEsol+U single point with band energies, 4 runs (20 atoms, 160 k-points, spin-polarised): from 34 s to 72 s (both of those: bands at 10 k-points) on 4 vCPUs (Intel Xeon), summing to 3.1 min.", "PBEsol+U DFPT permittivity and Born charges with their ground state (20 atoms, 72 k-points, 288-point k-mesh for the field's response in a reduced basis, spin-polarised): 2.9 min on one H100 GPU.", "phono3py and FourPhonon, phonon Boltzmann transport with three-phonon scattering and randomly sampled four-phonon processes, after a fit of force constants to given forces (20 atoms, 315 three-phonon q-points): 6.7 min on 16 vCPUs (Intel Xeon).", "Together these used 10 vCPU-hours and 3.0 min of an H100."]}}